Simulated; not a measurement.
{"pair": "N–Mo", "atomic_numbers": [7, 42], "series": ["Short-range repulsion between N and another atom", "Short-range repulsion between Mo and another atom"], "about": "The energy of two neutral atoms as they're pushed together, over that of the separate atoms in the same method. It sets how an ion scatters and slows in plasma etching, sputtering and implantation. Each value is that of the lowest electronic state found with the nuclei at rest. A real collision can be too fast to stay in that state, and can eject electrons, and in a solid the neighbours change the last few eV.", "method": "All-electron calculations in PySCF, spin-unrestricted, with scalar relativity (spin-free X2C), Gaussian nuclei, density fitting and no spin–orbit coupling. The basis is Dyall's uncontracted all-electron triple-zeta one, to which we added even-tempered diffuse functions, and d and f functions in its gaps. It has no counterpoise correction. Of the functionals, r²SCAN is the main one, and only ωB97M-V has a term for dispersion.", "search": "At each distance r²SCAN searched the spins and the numbers of filled σ, π, δ and φ orbitals, in the like double-zeta basis, with real orbitals and the symmetry C2v. It moved one electron at a time, tried the neighbouring distances' configurations and orbitals, and tried opposite spins on the two atoms. The other methods ranked up to twelve of its configurations within 2 eV of its lowest, in that basis. Its own lowest few and each of theirs were then run in the triple-zeta basis, where each method gives its lowest. They all start from r²SCAN's orbitals, so they can miss a state that it puts higher or lacks, as where Hartree–Fock would part the two spins further, or slide into another of the same symmetry. No solution's stability was tested, so one may be a saddle point, and too high. For each free atom, up to eight within 2 eV were run in every method. A d-block atom was also run from every high-spin filling of its s and d orbitals, and of their hybrids. Under about 100 eV, Hartree–Fock then made a like search of its own for the pair, and gives the lower of its two results. MP2 and CCSD(T) weren't run on that search's states.", "correlated_methods": "CCSD(T) is unrestricted MP2 in the triple-zeta basis, plus the difference between CCSD(T) and MP2 in the double-zeta one, without its highest empty orbitals. For the pair it's the lowest over the configurations that are lowest in r²SCAN, ωB97M-V or MP2. A run with an amplitude over 0.6 has broken down, and isn't counted, for the pair or for an atom. CCSD(T) also needs the same Hartree–Fock determinant in both bases. So under 100 eV it isn't given where a jump in the difference between their MP2 correlation energies suggests otherwise, as at about 0.2% of points. MP2 and CCSD(T) correlate the outer 29 of the 49 electrons, and are given only at distances where a gap still lies between those and the rest. In MP2 tests of four heavy pairs that freeze shallow shells, that raised the repulsion by up to 4% at 20 to 110 eV, and by up to 16% at a few eV.", "formulas": "ZBL, Kr–C and Molière aren't calculations of this pair. They're the general screened Coulomb formulas that simulators of sputtering and implantation use, with the last two on Firsov's screening length, as in SDTrimSP's manual (Mutzke et al., report IPP 2019-02).", "numerical_checks": "A sample of 89 pairs was searched again, about twice as widely. Atoms with open d shells are the hardest to search, and there is one such atom in 39 of those pairs, and two in 14. Of the sample's 1845 distances, the second search was over 0.05 eV lower at 5 (at worst by 0.08 eV, for Mg–La at 2.2 Å, or 4% of its energy of 2.11 eV), and the first at 4 (at worst by 0.12 eV, for Br–Zr at 2 Å, or 7.1% of its energy of -1.67 eV). At 24 test geometries of 12 pairs, a much finer grid, exact integrals on the same density, and dropping fewer nearly dependent functions each moved r²SCAN's repulsion by at most 0.004 eV, and at most 0.7%.", "lab_check": "This sort of pair hasn't been checked against measurements, which we have only for pairs of noble gases. Pairs of noble gases missed our check against 26 curves of 14 pairs, which were fitted to the scattering of fast beams between 1954 and 1974, and mostly come from one review (Leonas, Sov. Phys. Usp. 15, 266 (1973)). At the middles of those curves, from 0.4 to 78 eV, r²SCAN's closest approach is off by a mean 5.4% (the mark was 5%, the signed mean is +3.7% and the worst 13%), CCSD(T)'s by 5.4% and the ZBL formula's by 9.7%. In its changes between pairs, of a mean 0.61 Å, r²SCAN is off by 21% (the mark was a third), with the right sign in 219 of the 222 over 0.1 Å.", "free_atoms_in_r²SCAN": {"N": {"spin": 3, "highest_filled_level_eV": -8.89}, "Mo": {"spin": 6, "highest_filled_level_eV": -4.82}}, "energies_eV": [{"distance_Å": 0.15, "r²SCAN": 9687.2, "LDA": 9677.2, "PBE0": 9684.8, "ωB97M-V": 9686.5, "Hartree–Fock": 9692.1, "ZBL": 9875.4, "Kr–C": 9790.6, "Molière": 9393.6}, {"distance_Å": 0.2, "r²SCAN": 5701.8, "LDA": 5691.1, "PBE0": 5700.4, "ωB97M-V": 5702.0, "Hartree–Fock": 5710.6, "ZBL": 5686.0, "Kr–C": 5665.7, "Molière": 5477.8}, {"distance_Å": 0.25, "r²SCAN": 3624.8, "LDA": 3615.6, "PBE0": 3623.9, "ωB97M-V": 3625.2, "Hartree–Fock": 3635.3, "ZBL": 3555.0, "Kr–C": 3576.0, "Molière": 3514.2}, {"distance_Å": 0.3, "r²SCAN": 2381.4, "LDA": 2373.6, "PBE0": 2380.4, "ωB97M-V": 2381.3, "Hartree–Fock": 2389.4, "MP2": 2383.2, "CCSD(T)": 2384.3, "ZBL": 2349.0, "Kr–C": 2387.3, "Molière": 2405.2}, {"distance_Å": 0.35, "r²SCAN": 1618.0, "LDA": 1611.1, "PBE0": 1617.2, "ωB97M-V": 1617.8, "Hartree–Fock": 1624.8, "MP2": 1618.7, "CCSD(T)": 1619.7, "ZBL": 1616.9, "Kr–C": 1658.0, "Molière": 1723.5}, {"distance_Å": 0.4, "r²SCAN": 1136.8, "LDA": 1130.5, "PBE0": 1136.1, "ωB97M-V": 1136.6, "Hartree–Fock": 1143.1, "MP2": 1137.1, "CCSD(T)": 1138.1, "ZBL": 1149.1, "Kr–C": 1186.3, "Molière": 1276.7}, {"distance_Å": 0.45, "r²SCAN": 823.8, "LDA": 817.9, "PBE0": 823.1, "ωB97M-V": 823.6, "Hartree–Fock": 829.7, "MP2": 824.0, "CCSD(T)": 824.9, "ZBL": 837.9, "Kr–C": 869.0, "Molière": 969.2}, {"distance_Å": 0.5, "r²SCAN": 611.9, "LDA": 606.3, "PBE0": 611.2, "ωB97M-V": 611.7, "Hartree–Fock": 617.5, "MP2": 612.0, "CCSD(T)": 612.9, "ZBL": 624.1, "Kr–C": 649.1, "Molière": 749.4}, {"distance_Å": 0.6, "r²SCAN": 349.5, "LDA": 344.5, "PBE0": 348.7, "ωB97M-V": 349.0, "Hartree–Fock": 354.7, "MP2": 349.4, "CCSD(T)": 350.1, "ZBL": 364.2, "Kr–C": 379.6, "Molière": 466.0}, {"distance_Å": 0.7, "r²SCAN": 199.6, "LDA": 195.4, "PBE0": 199.0, "ωB97M-V": 199.1, "Hartree–Fock": 203.9, "MP2": 199.4, "CCSD(T)": 200.2, "ZBL": 223.8, "Kr–C": 233.2, "Molière": 300.2}, {"distance_Å": 0.8, "r²SCAN": 110.9, "LDA": 107.6, "PBE0": 110.4, "ωB97M-V": 110.3, "Hartree–Fock": 114.9, "MP2": 110.6, "CCSD(T)": 111.3, "ZBL": 142.9, "Kr–C": 148.8, "Molière": 198.1}, {"distance_Å": 0.9, "r²SCAN": 60.52, "LDA": 57.66, "PBE0": 59.9, "ωB97M-V": 59.82, "Hartree–Fock": 63.88, "MP2": 60.17, "CCSD(T)": 60.64, "ZBL": 94.01, "Kr–C": 97.87, "Molière": 133.0}, {"distance_Å": 1.0, "r²SCAN": 31.74, "LDA": 29.13, "PBE0": 31.18, "ωB97M-V": 31.07, "Hartree–Fock": 35.22, "MP2": 31.37, "CCSD(T)": 31.85, "ZBL": 63.32, "Kr–C": 65.87, "Molière": 90.45}, {"distance_Å": 1.1, "r²SCAN": 15.24, "LDA": 12.77, "PBE0": 14.77, "ωB97M-V": 14.63, "Hartree–Fock": 18.98, "MP2": 14.84, "CCSD(T)": 15.35, "ZBL": 43.5, "Kr–C": 45.15, "Molière": 62.16}, {"distance_Å": 1.2, "r²SCAN": 5.637, "LDA": 3.242, "PBE0": 5.257, "ωB97M-V": 5.116, "Hartree–Fock": 9.736, "MP2": 5.148, "CCSD(T)": 5.729, "ZBL": 30.4, "Kr–C": 31.41, "Molière": 43.07}, {"distance_Å": 1.3, "r²SCAN": 0.061, "LDA": -2.287, "PBE0": -0.215, "ωB97M-V": -0.345, "Hartree–Fock": 4.545, "MP2": -0.571, "CCSD(T)": 0.109, "ZBL": 21.57, "Kr–C": 22.1, "Molière": 30.06}, {"distance_Å": 1.4, "r²SCAN": -3.035, "LDA": -5.342, "PBE0": -3.204, "ωB97M-V": -3.31, "Hartree–Fock": 1.806, "MP2": -3.819, "CCSD(T)": -3.048, "ZBL": 15.52, "Kr–C": 15.7, "Molière": 21.1}, {"distance_Å": 1.5, "r²SCAN": -4.55, "LDA": -6.813, "PBE0": -4.612, "ωB97M-V": -4.682, "Hartree–Fock": 0.549, "MP2": -5.248, "CCSD(T)": -4.62, "ZBL": 11.3, "Kr–C": 11.23, "Molière": 14.89}], "closest_approach": {"about": "The turning point of a head-on collision with that energy in the centre-of-mass frame, by interpolating each method's energies.", "values": [{"energy_eV": 1, "distance_Å": {"r²SCAN": 1.278, "LDA": 1.234, "PBE0": 1.272, "ωB97M-V": 1.269, "Hartree–Fock": 1.453, "MP2": 1.266, "CCSD(T)": 1.28, "ZBL": 2.404, "Kr–C": 2.268, "Molière": 2.311}, "formulas'_errors_in_%_of_r²SCAN's_distance": {"ZBL": 88.1, "Kr–C": 77.4, "Molière": 80.8}, "of_the_methods_but_Hartree–Fock": {"spread_in_%_of_r²SCAN's_distance": 3.6, "against_ZBL": "all stop the atoms closer together"}}, {"energy_eV": 3, "distance_Å": {"r²SCAN": 1.24, "LDA": 1.203, "PBE0": 1.235, "ωB97M-V": 1.232, "Hartree–Fock": 1.348, "MP2": 1.232, "CCSD(T)": 1.242, "ZBL": 1.963, "Kr–C": 1.911, "Molière": 1.975}, "formulas'_errors_in_%_of_r²SCAN's_distance": {"ZBL": 58.3, "Kr–C": 54.1, "Molière": 59.2}, "of_the_methods_but_Hartree–Fock": {"spread_in_%_of_r²SCAN's_distance": 3.1, "against_ZBL": "all stop the atoms closer together"}}, {"energy_eV": 10, "distance_Å": {"r²SCAN": 1.148, "LDA": 1.124, "PBE0": 1.143, "ωB97M-V": 1.142, "Hartree–Fock": 1.196, "MP2": 1.143, "CCSD(T)": 1.149, "ZBL": 1.54, "Kr–C": 1.535, "Molière": 1.616}, "formulas'_errors_in_%_of_r²SCAN's_distance": {"ZBL": 34.1, "Kr–C": 33.8, "Molière": 40.8}, "of_the_methods_but_Hartree–Fock": {"spread_in_%_of_r²SCAN's_distance": 2.2, "against_ZBL": "all stop the atoms closer together"}}, {"energy_eV": 30, "distance_Å": {"r²SCAN": 1.008, "LDA": 0.996, "PBE0": 1.006, "ωB97M-V": 1.005, "Hartree–Fock": 1.026, "MP2": 1.007, "CCSD(T)": 1.009, "ZBL": 1.204, "Kr–C": 1.213, "Molière": 1.301}, "formulas'_errors_in_%_of_r²SCAN's_distance": {"ZBL": 19.4, "Kr–C": 20.3, "Molière": 29.0}, "of_the_methods_but_Hartree–Fock": {"spread_in_%_of_r²SCAN's_distance": 1.3, "against_ZBL": "all stop the atoms closer together"}}, {"energy_eV": 100, "distance_Å": {"r²SCAN": 0.817, "LDA": 0.812, "PBE0": 0.816, "ωB97M-V": 0.816, "Hartree–Fock": 0.824, "MP2": 0.817, "CCSD(T)": 0.818, "ZBL": 0.885, "Kr–C": 0.895, "Molière": 0.974}, "formulas'_errors_in_%_of_r²SCAN's_distance": {"ZBL": 8.3, "Kr–C": 9.5, "Molière": 19.1}, "of_the_methods_but_Hartree–Fock": {"spread_in_%_of_r²SCAN's_distance": 0.7, "against_ZBL": "all stop the atoms closer together"}}, {"energy_eV": 300, "distance_Å": {"r²SCAN": 0.627, "LDA": 0.625, "PBE0": 0.627, "ωB97M-V": 0.627, "Hartree–Fock": 0.63, "MP2": 0.627, "CCSD(T)": 0.628, "ZBL": 0.639, "Kr–C": 0.647, "Molière": 0.7}, "formulas'_errors_in_%_of_r²SCAN's_distance": {"ZBL": 1.8, "Kr–C": 3.1, "Molière": 11.6}, "of_the_methods_but_Hartree–Fock": {"spread_in_%_of_r²SCAN's_distance": 0.5, "against_ZBL": "all stop the atoms closer together"}}, {"energy_eV": 1000, "distance_Å": {"r²SCAN": 0.4194, "LDA": 0.4185, "PBE0": 0.4193, "ωB97M-V": 0.4194, "Hartree–Fock": 0.4203, "MP2": 0.4194, "CCSD(T)": 0.4196, "ZBL": 0.4215, "Kr–C": 0.427, "Molière": 0.4441}, "formulas'_errors_in_%_of_r²SCAN's_distance": {"ZBL": 0.5, "Kr–C": 1.8, "Molière": 5.9}, "of_the_methods_but_Hartree–Fock": {"spread_in_%_of_r²SCAN's_distance": 0.3, "against_ZBL": "all stop the atoms closer together"}}, {"energy_eV": 3000, "distance_Å": {"r²SCAN": 0.272, "LDA": 0.2717, "PBE0": 0.272, "ωB97M-V": 0.2721, "Hartree–Fock": 0.2724, "ZBL": 0.2698, "Kr–C": 0.271, "Molière": 0.27}, "formulas'_errors_in_%_of_r²SCAN's_distance": {"ZBL": -0.8, "Kr–C": -0.4, "Molière": -0.8}, "of_the_methods_but_Hartree–Fock": {"spread_in_%_of_r²SCAN's_distance": 0.1, "against_ZBL": "all stop the atoms farther apart"}}]}, "momentum_transfer_cross_section": {"about": "The classical scattering integral of 1 − cos θ over the impact area, at that energy in the centre-of-mass frame, by our own quadrature. A calculated curve counts only where it's positive, so the pair's attraction is left out. The nuclear stopping is the energy that the moving atom loses to one at rest, integrated over the impact area, and so is that area times half its loss in a head-on collision. It's for the elements' mean masses, and leaves out electronic stopping.", "values": [{"energy_eV": 100, "area_Å²": {"r²SCAN": 2.44, "LDA": 2.4, "PBE0": 2.43, "ωB97M-V": 2.43, "MP2": 2.43, "CCSD(T)": 2.44, "ZBL": 2.99, "Kr–C": 3.06, "Molière": 3.6}, "formulas'_errors_in_%_of_r²SCAN's_area": {"ZBL": 22.9, "Kr–C": 25.7, "Molière": 47.8}, "nuclear_stopping": {"N on Mo": {"energy_in_the_laboratory_eV": 115, "eV_Å²": {"r²SCAN": 62.1, "ZBL": 76.3}}, "Mo on N": {"energy_in_the_laboratory_eV": 785, "eV_Å²": {"r²SCAN": 425.0, "ZBL": 523.0}}}}, {"energy_eV": 300, "area_Å²": {"r²SCAN": 1.52, "LDA": 1.5, "PBE0": 1.52, "ωB97M-V": 1.52, "MP2": 1.52, "CCSD(T)": 1.52, "ZBL": 1.62, "Kr–C": 1.66, "Molière": 1.97}, "formulas'_errors_in_%_of_r²SCAN's_area": {"ZBL": 6.9, "Kr–C": 9.6, "Molière": 29.9}, "nuclear_stopping": {"N on Mo": {"energy_in_the_laboratory_eV": 344, "eV_Å²": {"r²SCAN": 116.0, "ZBL": 124.0}}, "Mo on N": {"energy_in_the_laboratory_eV": 2355, "eV_Å²": {"r²SCAN": 795.0, "ZBL": 849.0}}}}, {"energy_eV": 1000, "area_Å²": {"r²SCAN": 0.741, "LDA": 0.737, "PBE0": 0.74, "ωB97M-V": 0.741, "MP2": 0.741, "CCSD(T)": 0.742, "ZBL": 0.745, "Kr–C": 0.766, "Molière": 0.864}, "formulas'_errors_in_%_of_r²SCAN's_area": {"ZBL": 0.5, "Kr–C": 3.3, "Molière": 16.6}, "nuclear_stopping": {"N on Mo": {"energy_in_the_laboratory_eV": 1146, "eV_Å²": {"r²SCAN": 189.0, "ZBL": 190.0}}, "Mo on N": {"energy_in_the_laboratory_eV": 7850, "eV_Å²": {"r²SCAN": 1290.0, "ZBL": 1300.0}}}}, {"energy_eV": 3000, "area_Å²": {"r²SCAN": 0.329, "LDA": 0.328, "PBE0": 0.329, "ωB97M-V": 0.329, "ZBL": 0.326, "Kr–C": 0.332, "Molière": 0.345}, "formulas'_errors_in_%_of_r²SCAN's_area": {"ZBL": -0.9, "Kr–C": 1.0, "Molière": 4.8}, "nuclear_stopping": {"N on Mo": {"energy_in_the_laboratory_eV": 3438, "eV_Å²": {"r²SCAN": 251.0, "ZBL": 249.0}}, "Mo on N": {"energy_in_the_laboratory_eV": 23550, "eV_Å²": {"r²SCAN": 1720.0, "ZBL": 1710.0}}}}]}, "electronic_states": {"about": "In r²SCAN. The screening is the energy as a share of the bare nuclei's repulsion. The spin is the excess of electrons with one spin over those with the other, or 2S. Where S² is well over S(S + 1), the determinant mixes several spin states, and its spin needn't be the true ground state's. Other methods' spins are given where their lowest configuration's differs. A dipole is positive if the second atom's end is. The next configuration's energy is over the lowest's, and is given only where one that was run lies within 1 eV. It has to differ in its numbers of σ, π, δ or φ electrons, or of doubly filled orbitals.", "values": [{"distance_Å": 0.15, "screening": 0.343, "electrons": "21 σ, 20 π, 8 δ", "spin": 1, "S²": 0.75, "highest_filled_level_eV": -3.0, "dipole_D": -1.09, "next_configuration_eV": 0.62, "starts_tried": 5}, {"distance_Å": 0.2, "screening": 0.269, "electrons": "21 σ, 20 π, 8 δ", "spin": 1, "S²": 0.75, "highest_filled_level_eV": -3.03, "dipole_D": 0.07, "starts_tried": 6}, {"distance_Å": 0.25, "screening": 0.214, "electrons": "21 σ, 20 π, 8 δ", "spin": 1, "S²": 0.75, "highest_filled_level_eV": -5.33, "dipole_D": 0.53, "starts_tried": 8}, {"distance_Å": 0.3, "screening": 0.169, "electrons": "21 σ, 20 π, 8 δ", "spin": 1, "S²": 0.75, "highest_filled_level_eV": -4.98, "dipole_D": 0.81, "starts_tried": 7}, {"distance_Å": 0.35, "screening": 0.134, "electrons": "21 σ, 20 π, 8 δ", "spin": 1, "S²": 0.75, "highest_filled_level_eV": -4.45, "dipole_D": 1.02, "starts_tried": 8}, {"distance_Å": 0.4, "screening": 0.107, "electrons": "21 σ, 20 π, 8 δ", "spin": 1, "S²": 0.75, "highest_filled_level_eV": -3.99, "dipole_D": 0.86, "starts_tried": 9}, {"distance_Å": 0.45, "screening": 0.0876, "electrons": "21 σ, 20 π, 8 δ", "spin": 1, "S²": 0.75, "highest_filled_level_eV": -3.69, "dipole_D": 0.34, "starts_tried": 11}, {"distance_Å": 0.5, "screening": 0.0723, "electrons": "21 σ, 20 π, 8 δ", "spin": 1, "S²": 0.75, "highest_filled_level_eV": -3.53, "dipole_D": -0.25, "starts_tried": 11}, {"distance_Å": 0.6, "screening": 0.0495, "electrons": "21 σ, 20 π, 8 δ", "spin": 1, "S²": 0.75, "highest_filled_level_eV": -3.42, "dipole_D": -0.74, "starts_tried": 15}, {"distance_Å": 0.7, "screening": 0.033, "electrons": "22 σ, 20 π, 7 δ", "spin": 1, "S²": 0.98, "highest_filled_level_eV": -2.96, "dipole_D": 0.19, "spin_in_other_methods": {"Hartree–Fock": 3}, "next_configuration_eV": 0.11, "starts_tried": 17}, {"distance_Å": 0.8, "screening": 0.021, "electrons": "22 σ, 20 π, 7 δ", "spin": 1, "S²": 0.77, "highest_filled_level_eV": -2.26, "dipole_D": 0.49, "spin_in_other_methods": {"Hartree–Fock": 3}, "next_configuration_eV": 0.56, "starts_tried": 15}, {"distance_Å": 0.9, "screening": 0.0129, "electrons": "23 σ, 20 π, 6 δ", "spin": 3, "S²": 3.75, "highest_filled_level_eV": -3.24, "dipole_D": -2.87, "spin_in_other_methods": {"LDA": 1, "ωB97M-V": 1}, "next_configuration_eV": 0.1, "starts_tried": 18}, {"distance_Å": 1.0, "screening": 0.0075, "electrons": "23 σ, 20 π, 6 δ", "spin": 3, "S²": 3.76, "highest_filled_level_eV": -3.48, "dipole_D": -2.06, "next_configuration_eV": 0.56, "starts_tried": 19}, {"distance_Å": 1.1, "screening": 0.00396, "electrons": "23 σ, 20 π, 6 δ", "spin": 3, "S²": 3.76, "highest_filled_level_eV": -3.77, "dipole_D": -1.14, "next_configuration_eV": 0.93, "starts_tried": 19}, {"distance_Å": 1.2, "screening": 0.0016, "electrons": "23 σ, 20 π, 6 δ", "spin": 3, "S²": 3.76, "highest_filled_level_eV": -4.07, "dipole_D": -0.16, "starts_tried": 29}, {"distance_Å": 1.3, "screening": 1.88e-05, "electrons": "23 σ, 20 π, 6 δ", "spin": 3, "S²": 3.76, "highest_filled_level_eV": -4.37, "dipole_D": 0.79, "starts_tried": 27}, {"distance_Å": 1.4, "screening": -0.001, "electrons": "23 σ, 20 π, 6 δ", "spin": 3, "S²": 3.77, "highest_filled_level_eV": -4.64, "dipole_D": 1.65, "starts_tried": 27}, {"distance_Å": 1.5, "screening": -0.00161, "electrons": "23 σ, 20 π, 6 δ", "spin": 3, "S²": 3.79, "highest_filled_level_eV": -4.88, "dipole_D": 2.39, "starts_tried": 27}]}, "convergence_with_the_basis": [{"distance_Å": 0.25, "r²SCAN_eV": {"double_zeta": 3638.2, "triple_zeta": 3624.8, "quadruple_zeta": 3623.6}, "triple_over_quadruple_in_%": 0.0}, {"distance_Å": 0.6, "r²SCAN_eV": {"double_zeta": 353.1, "triple_zeta": 349.5, "quadruple_zeta": 348.7}, "triple_over_quadruple_in_%": 0.2}, {"distance_Å": 1.0, "r²SCAN_eV": {"double_zeta": 32.61, "triple_zeta": 31.74, "quadruple_zeta": 31.53}, "triple_over_quadruple_in_%": 0.7}, {"distance_Å": 1.2, "r²SCAN_eV": {"double_zeta": 6.017, "triple_zeta": 5.637, "quadruple_zeta": 5.556}, "triple_over_quadruple_in_%": 1.4}], "against_VASP": {"about": "How close VASP's PAW files can come. These are other runs than those above: r²SCAN without spin and with Fermi smearing of 0.3 eV, for the pair and its atoms, so that both codes treat spin and occupations alike. The values are free energies. VASP had its PBE-made files, a cubic box of 11 Å and the stated cutoff. Its error is against PySCF with all electrons, and includes those of its frozen cores, its overlapping spheres, its cutoff and its box, and that of PySCF's basis. The box's reached 3.5% in tests with Cs, at 3 eV. VASP's error is given as a percentage only where the all-electron repulsion is over 3 eV. A null is a run that didn't converge or finish, as VASP's may not where its spheres overlap far.", "values": [{"distance_Å": 0.7, "all_electrons_eV": 192.6, "VASP_eV": {"N and Mo at 400 eV": 131.1, "N and Mo_pv at 400 eV": 206.7, "N_h_GW and Mo_sv_GW at 900 eV": 194.9}, "error_in_%": {"N and Mo at 400 eV": -31.9, "N and Mo_pv at 400 eV": 7.3, "N_h_GW and Mo_sv_GW at 900 eV": 1.2}}, {"distance_Å": 0.8, "all_electrons_eV": 104.0, "VASP_eV": {"N and Mo at 400 eV": 82.11, "N and Mo_pv at 400 eV": 123.3, "N_h_GW and Mo_sv_GW at 900 eV": 106.0}, "error_in_%": {"N and Mo at 400 eV": -21.0, "N and Mo_pv at 400 eV": 18.5, "N_h_GW and Mo_sv_GW at 900 eV": 1.9}}, {"distance_Å": 0.9, "all_electrons_eV": 53.56, "VASP_eV": {"N and Mo at 400 eV": 49.54, "N and Mo_pv at 400 eV": 70.05, "N_h_GW and Mo_sv_GW at 900 eV": 54.91}, "error_in_%": {"N and Mo at 400 eV": -7.5, "N and Mo_pv at 400 eV": 30.8, "N_h_GW and Mo_sv_GW at 900 eV": 2.5}}, {"distance_Å": 1.0, "all_electrons_eV": 25.11, "VASP_eV": {"N and Mo at 400 eV": 27.86, "N and Mo_pv at 400 eV": 36.72, "N_h_GW and Mo_sv_GW at 900 eV": 25.8}, "error_in_%": {"N and Mo at 400 eV": 10.9, "N and Mo_pv at 400 eV": 46.2, "N_h_GW and Mo_sv_GW at 900 eV": 2.7}}, {"distance_Å": 1.1, "all_electrons_eV": 8.85, "VASP_eV": {"N and Mo at 400 eV": 13.24, "N and Mo_pv at 400 eV": 15.89, "N_h_GW and Mo_sv_GW at 900 eV": 9.13}, "error_in_%": {"N and Mo at 400 eV": 49.6, "N and Mo_pv at 400 eV": 79.5, "N_h_GW and Mo_sv_GW at 900 eV": 3.2}}, {"distance_Å": 1.2, "all_electrons_eV": -0.581, "VASP_eV": {"N and Mo at 400 eV": 3.259, "N and Mo_pv at 400 eV": 2.987, "N_h_GW and Mo_sv_GW at 900 eV": -0.481}}, {"distance_Å": 1.3, "all_electrons_eV": -6.027, "VASP_eV": {"N and Mo at 400 eV": -3.407, "N and Mo_pv at 400 eV": -4.569, "N_h_GW and Mo_sv_GW at 900 eV": -5.99}}, {"distance_Å": 1.4, "all_electrons_eV": -9.017, "VASP_eV": {"N and Mo at 400 eV": -7.503, "N and Mo_pv at 400 eV": -8.561, "N_h_GW and Mo_sv_GW at 900 eV": -9.004}}, {"distance_Å": 1.5, "all_electrons_eV": -10.44, "VASP_eV": {"N and Mo at 400 eV": -9.631, "N and Mo_pv at 400 eV": -10.34, "N_h_GW and Mo_sv_GW at 900 eV": -10.43}}, {"distance_Å": 1.6, "all_electrons_eV": -10.84, "VASP_eV": {"N and Mo at 400 eV": -10.41, "N and Mo_pv at 400 eV": -10.84, "N_h_GW and Mo_sv_GW at 900 eV": -10.84}}, {"distance_Å": 1.8, "all_electrons_eV": -10.0, "VASP_eV": {"N and Mo at 400 eV": -9.86, "N and Mo_pv at 400 eV": -10.01, "N_h_GW and Mo_sv_GW at 900 eV": -10.0}}, {"distance_Å": 2.0, "all_electrons_eV": -8.29, "VASP_eV": {"N and Mo at 400 eV": -8.228, "N and Mo_pv at 400 eV": -8.292, "N_h_GW and Mo_sv_GW at 900 eV": -8.288}}]}, "run_times": ["a free atom's levels in PySCF, in r²SCAN and then Hartree–Fock, to choose its frozen core, 2 runs (1 atoms): 2 to 10 s each on 16 vCPUs (AMD EPYC).", "all-electron runs of a free atom in PySCF: a search of its configurations in r²SCAN, and then LDA, PBE0, ωB97M-V, Hartree–Fock, MP2 and CCSD(T), 2 runs (1 atoms): 7 to 226 s each on 16 vCPUs (AMD EPYC).", "all-electron runs of the pair at each distance in PySCF: a search of its configurations in r²SCAN, and then LDA, PBE0, ωB97M-V, Hartree–Fock, MP2 and CCSD(T) (2 atoms): 2,085 s on 32 vCPUs (AMD EPYC).", "a search of the pair's configurations, in all-electron Hartree–Fock in PySCF (2 atoms): 304 s on 16 vCPUs (Intel Xeon).", "all-electron runs of a free atom in PySCF, from each high-spin filling of its s and d orbitals: r²SCAN, LDA, PBE0, ωB97M-V, Hartree–Fock, MP2 and CCSD(T) (1 atoms): 265 s on 16 vCPUs (Intel Xeon).", "all-electron r²SCAN single points without spin in PySCF, of the pair and its atoms (2 atoms): 93 s on 16 vCPUs (AMD EPYC)."]}